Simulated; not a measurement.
{"property": "XPS core-level shifts at a defect", "host": "α-Al₂O₃", "formula": "Al2O3", "space_group": "R-3c", "defect": "Mg on a site of Al next to Y on a site of Al", "symbol": "Mg_Al–Y_Al(-1)", "charge": -1, "series": ["Core-level shifts of Mg in α-Al₂O₃", "Core-level shifts of Y in α-Al₂O₃", "Core-level shifts of the host's atoms around a guest on a site of Al next to Y on a site of Al in α-Al₂O₃"], "method": "Every value is calculated by DFT, and not measured, in the plane-wave PAW program VASP 6.6.1. The cell has 190 sites, on a lattice from r²SCAN in our DFT code, with one mean-value k-point, a cutoff of 410 eV and the PAW files Al_GW, Mg_GW, O and Y_sv. The start is the lowest state of this charge in an earlier search of many sites, shapes and spins, in r²SCAN and HSE06. Its relaxation is in the meta-GGA r²SCAN, as a closed shell. That state's bonds, charges and core levels are used to choose at most three atoms, within 5.5 Å of the defect. On that structure, r²SCAN, the screened hybrid HSE06 and the GGA PBEsol give each one's binding energy as the difference of two total energies (ΔSCF), without and with a whole core hole. Its electron leaves the cell, the valence electrons relax, and the atoms and the other core electrons are held. The hole has no spin, and there is no spin–orbit coupling. Such an energy holds a constant of the PAW file, so only its shift is given, from a reference in the same supercell. Our own code aligns each cell with the perfect one by its far atoms' core levels, and takes out the potential of a charged defect's images, as Kumagai and Oba's point charges (Phys. Rev. B 89, 195205) in the crystal's calculated static permittivity. Bader charges are from critic2, with the smooth valence density summed in the whole density's basins, so they can differ from all-electron ones. The warm-ups start from neutral atoms' density, which in a charged cell draws a harmless warning from VASP's mixer (BRMIX).", "definitions": "A positive shift is to a higher binding energy. It's that between two peaks of one sample, with one Fermi level, in the limit of few defects. A defect that moves the Fermi level also moves all the peaks together, which isn't counted. A charged defect's own potential is counted, with no screening by free carriers or by a nearby defect of the other sign. The initial-state part is from the Kohn–Sham core level in the ground state, and the screening part is the rest, which is negative where the electrons screen the hole better than at the reference. The final state is the one that an SCF with a closed shell reached, and there are no satellites, widths or intensities. Few atoms lie beside a dilute defect, so a shift doesn't show that its peak could be seen. A small v is a vacancy.", "lab_check": "This method missed its lab check, whose mark was a mean miss of 25%. On 36 shifts of a host's atom with one or two known bonds changed, r²SCAN's mean miss was 0.63 eV, or 56% of the measured shifts' mean size (59% in HSE06 and 52% in PBEsol). Of the 34 that were measured at 0.3 eV or more, it gave 33 the right sign and 1 almost no shift, but it gave the smaller shift of Si–H in silicon the wrong sign. All are lines of O, C, Si, Ge or As, so no metal's line was checked, and none was measured at a lone defect in a bulk crystal. They are of the same bond at a surface, at an interface or in a film, where its strain, screening and charge differ. Our shift was too large in 13 of the 14 where our defect was charged (mostly O–H), and too small in 15 of the 22 where it was neutral. On 6 shifts between two forms of a guest, mostly in heavily doped or implanted samples, r²SCAN's mean miss was 2.55 eV (89%), with every sign right. Most of that miss is from two shifts in SiO₂ between forms of opposite charge, which it made about 2.5 times too large.", "known_error": "In our tests in r²SCAN, a cell about twice as large moved 35 shifts at 16 charged defects by a mean 0.02 eV (1.5% of their mean size) and at most 0.08, and 12 shifts at 6 neutral ones by a mean 0.04 eV (6%) and at most 0.15, at a deep defect in silicon. A cutoff of 600 eV with harder PAW files for the light elements moved 20 shifts by a mean 0.01 eV (0.7%). Like atoms' core levels in the perfect cells differ by up to 0.04 eV, and mostly by under 0.01, so a shift of under 0.1 eV means little. Searching 61 defects again, with three times the random moves, found a lower state at 7 of their 183 stable charges (4%).", "notes": ["In our test on one pair of gas molecules, the frozen core of this PAW file for Mg made the Mg 2p shift 13% larger than all-electron ΔSCF's in PySCF."], "lines": [{"line": "Mg 2p", "atom": "Mg1", "which": "the defect's own Mg", "neighbours_in_r²SCAN": "6 O at 1.92 to 2.11 Å", "Bader_charge_in_r²SCAN_e": 1.66, "against": "the line of Mg_Al(-1) in the same crystal", "shift_eV": {"r²SCAN": 0.03, "HSE06": 0.03, "PBEsol": 0.02}, "agreement_between_methods": "The three methods agree that it's within 0.1 eV of zero. They span 0.01 eV.", "parts_in_r²SCAN_eV": {"initial_state": 0.05, "screening": -0.02}, "alignment_and_images_included_in_r²SCAN_eV": 0.04, "reference_sites_in_r²SCAN": [{"neighbours": "6 O at 1.95 to 2.09 Å", "Bader_charge_e": 1.66}]}, {"line": "Y 3d", "atom": "Y2", "which": "the defect's own Y", "neighbours_in_r²SCAN": "6 O at 2.04 to 2.31 Å", "Bader_charge_in_r²SCAN_e": 2.17, "against": "the line of Y_Al(0) in the same crystal", "shift_eV": {"r²SCAN": -0.53, "HSE06": -0.53, "PBEsol": -0.51}, "agreement_between_methods": "The three methods agree on the sign. They span 0.02 eV, or 4% of their mean size.", "parts_in_r²SCAN_eV": {"initial_state": -0.55, "screening": 0.02}, "alignment_and_images_included_in_r²SCAN_eV": -0.36, "reference_sites_in_r²SCAN": [{"neighbours": "6 O at 2.06 to 2.29 Å", "Bader_charge_e": 2.17}]}, {"line": "O 1s", "atom": "O5", "which": "the O whose bonds the defect changes most, or one of several such, which is on or near a site of its own, 2.0 Å from the nearest part of the defect", "neighbours_in_r²SCAN": "2 Al at 1.79 to 1.87 Å, 1 Mg at 1.97 Å and 1 Y at 2.23 Å", "Bader_charge_in_r²SCAN_e": -1.6, "against": "the line of O in the perfect crystal", "shift_eV": {"r²SCAN": -1.29, "HSE06": -1.27, "PBEsol": -1.25}, "agreement_between_methods": "The three methods agree on the sign. They span 0.04 eV, or 3% of their mean size.", "parts_in_r²SCAN_eV": {"initial_state": -1.26, "screening": -0.03}, "alignment_and_images_included_in_r²SCAN_eV": -0.33, "reference_sites_in_r²SCAN": [{"neighbours": "4 Al at 1.86 to 1.97 Å", "Bader_charge_e": -1.67}]}], "structure_in_r²SCAN": {"shape": "One Mg lies on a 6-fold site of Al, with 6 O at 1.92 to 2.11 Å. One Y lies on a 6-fold site of Al, with 6 O at 2.04 to 2.31 Å. Those two atoms are 2.89 Å apart.", "largest_force_eV_per_Å": 0.02, "triplet_above_the_closed_shell_at_this_structure_and_k_point_eV": 7.42, "nearest_and_most_shifted_atoms": {"columns": "atom, x, y and z (Å from the defect's middle), Bader charge (e), and initial-state shift (eV; Al 2p, Mg 2p, O 1s and Y 3d) from its own site in the perfect crystal, or for one of the defect's own atoms from its reference", "rows": ["Mg1 1.191 0.701 0.423 +1.66 +0.05", "Y2 -1.191 -0.701 -0.423 +2.17 -0.55", "O3 2.927 0.523 1.213 -1.65 -0.95", "O4 0.365 2.270 1.210 -1.65 -0.99", "O5 0.220 -0.769 1.301 -1.60 -1.26", "O6 -0.200 0.955 -1.090 -1.58 -1.22", "O7 -0.356 -2.496 -1.036 -1.61 -0.63", "O8 -3.186 -0.598 -1.032 -1.61 -0.59", "O9 1.874 -0.643 -1.039 -1.66 -0.74", "O10 1.963 2.003 -1.045 -1.65 -1.07", "O11 -2.054 0.588 1.247 -1.63 -0.66", "O12 -1.994 -2.088 1.245 -1.63 -0.73", "Al13 1.179 0.727 -2.283 +2.51 -0.61", "Al14 1.141 3.383 -0.162 +2.51 -0.44", "Al15 3.493 -0.714 -0.148 +2.51 -0.39", "Al16 -1.234 -0.743 2.481 +2.51 -0.57"]}, "references": {"Mg_Al(-1)": "One Mg lies on a 6-fold site of Al, with 6 O at 1.95 to 2.09 Å.", "Y_Al(0)": "One Y lies 0.32 Å from a 6-fold site of Al, with 6 O at 2.06 to 2.29 Å."}, "primitive_cell_Å": ["-4.7596 0.0000 0.0000", "2.3798 -4.1219 0.0000", "-2.3798 1.3740 4.3321"], "supercell_matrix": [[-2, -3, -1], [0, 2, -1], [3, 0, -1]], "nearest_image_Å": 12.7}, "run_times": ["r²SCAN relaxation in VASP, with core levels and a triplet's single point, 3 runs (190 atoms): 634 to 739 s each on 16 vCPUs (AMD EPYC, Intel Xeon).", "r²SCAN relaxation of the perfect cell in VASP, with core levels and Bader charges (190 atoms): 284 s on 16 vCPUs (AMD EPYC).", "r²SCAN single point in VASP, and its Bader charges in critic2, 4 runs (190 atoms): 188 to 226 s each on 16 vCPUs (AMD EPYC, Intel Xeon).", "r²SCAN single points without a core hole and with each, in VASP, from a semilocal warm-up, 4 runs (190 atoms): 305 to 1,243 s each on 16 vCPUs (AMD EPYC, Intel Xeon).", "HSE06 single point without a core hole, in VASP, from a semilocal warm-up, 4 runs (190 atoms): 874 to 1,540 s each on 16 vCPUs (AMD EPYC, Intel Xeon).", "HSE06 single point with a core hole, in VASP, from a semilocal warm-up, 6 runs (190 atoms): 1,090 to 1,763 s each on 16 vCPUs (AMD EPYC, Intel Xeon).", "PBEsol single points without a core hole and with each, in VASP, from a semilocal warm-up, 4 runs (190 atoms): 229 to 499 s each on 16 vCPUs (AMD EPYC).", "PBEsol single point without a core hole, in VASP, from a semilocal warm-up (190 atoms): 63 s on 16 vCPUs (Intel Xeon)."]}